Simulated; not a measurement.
{"formula": "MnRuIr2", "space_group": "I4/mmm", "property": "optical response and colour of a metal", "method": {"name": "r²SCAN", "program": "dft", "known_error": "In our tests on 21 metals, its reflectance near 633 nm missed the measured one by 4 percentage points in the median, but by 19 to 28 in copper, TiN and AuAl₂, and in an earlier test by 38 in VN."}, "notes": ["The spectrum is that of independent particles, without local fields or spin–orbit coupling. The free electrons' damping isn't calculated, but taken as 0.1 eV. The transitions between bands are smeared by 0.1 eV, and their lifetimes, which would smooth peaks and dips, are left out.", "A reflectance is a flat surface's at normal incidence, and the colour is that of its mirror reflection in daylight. They and ε are means over polarisations. The film is free-standing and has that mean ε, and the sunlight is AM1.5G. The sphere is far smaller than the wavelength, and a value for a range is a mean over photon energy.", "These are the figures of the magnetic order that is given, and can change much with that order. The plasma energy and colour can be far off if the moments are false.", "The lowest plasmon is taken as the first energy at which ε₁ rises through zero with an ε₂ under 2, or under 5 if that zero is sharp.", "The remaining notes are on the crystal's structure and ground state.", "r²SCAN can give a metal moments that are too large, or that the real one lacks, and can choose the wrong order."], "values": {"unscreened_plasma_energy_of_free_electrons_eV": 5.18, "least_unscreened_plasma_energy_over_polarisations_eV": 3.0, "polarisation_of_plasmon_and_onset": "across c", "lowest_plasmon_eV": null, "interband_onset_eV": null, "reflectance_percent": {"450 nm": 68, "550 nm": 68, "633 nm": 67, "650 nm": 67}, "permittivity_at_633_nm": {"ε1": -3.5, "ε2": 47}, "interband_ε2": {"0.5 eV": 110, "0.75 eV": 72, "1 eV": 61, "1.25 eV": 56, "1.5 eV": 55, "2 eV": 46, "3 eV": 29, "5 eV": 7.7}, "plasmonic_quality_−ε1/ε2_at_633_nm": 0.08, "colour_CIELAB": {"L*": 86, "a*": 0, "b*": -1, "C*": 1}, "sunlight_absorbed_by_an_opaque_piece_percent": 30, "daylight_through_a_10_nm_film_percent": 8, "width_of_hyperbolic_range_eV": 0.0, "absorption_of_a_small_sphere_in_water_um2_per_um3": {"400 to 700 nm": 7.0, "700 to 1350 nm": 2.5}, "mean_interband_ε2_from_800_to_2500_nm": 66}, "structure": {"cell": {"a": 3.804, "c": 7.614}, "sites": [["Mn", "2a", 0, 0, 0], ["Ru", "2b", 0, 0, 0.5], ["Ir", "4d", 0, 0.5, 0.25]], "relaxed_in": "r²SCAN", "starting_structure": "a calculated one from the Alexandria database"}, "ground_state": {"method": "r²SCAN", "program": "dft", "energy_above_hull_meV_per_atom": 58, "magnetic_order": "antiferromagnetic"}, "notes_on_the_results": {"notes": ["The free electrons' plasma energy is 5.18 eV (6.0 across c and 3.0 along c). The plasmon is given for light polarised across c, where the crystal conducts best. That polarisation's ε₁ first rises through zero at 9.46 eV, but with an ε₂ of 3.0 that is too damped to count as a plasmon. With such a loss a zero counts only if its width is under a fifth of its energy, and this one's width is 5.66 eV. That polarisation has no plasmon up to 24 eV.", "For light polarised across c, the ε₂ of the transitions between bands is already over 1 at 0.3 eV, the lowest energy that is looked at, so no onset is given.", "At 633 nm, depending on the polarisation, it reflects 66% across c and 69% along c, a contrast of 3 points.", "The absorption of a small sphere of it in water has no strong, clear peak between 0.5 and 5 eV, but rises to 50 μm² per μm³ by 5 eV. The sphere's plasmon needs ε₁ near −3.5 and a small ε₂.", "From 0.75 eV to 1.95 eV, ε₁ is negative for one polarisation and positive for another, and that is the widest of several such stretches. But to count as hyperbolic it has to be larger in size than ε₂ in both, and no such range is 0.05 eV wide. Within that stretch it comes nearest at 1.00 eV, where ε is −25 + 68i across c and 25 + 55i along c."]}, "run_times": {"this_property": ["r²SCAN single point with independent-particle optics (8 atoms, 810 k-points, 405-point k-mesh for the optics, 142 bands, k·p interpolation between the k-points, spin-polarised): 3.7 min on 4 vCPUs (Intel Xeon)."]}}